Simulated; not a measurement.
{"formula": "Tl2InGaCl6", "space_group": "R-3", "property": "band gap", "method": {"name": "HSE06, without phonons or spin–orbit coupling, but for the values that name the coupling", "program": "dft", "known_error": "In our tests on 150 semiconductors to which it gave 1 to 4 eV, HSE06 missed the measured gap by 0.3 eV on average, and was up to about 1 eV too narrow in ionic ones."}, "notes": ["The change that spin–orbit coupling makes to the gap is from HSE06 made self-consistent with it.", "In our tests on five halides of Tl or Pb, HSE06's gap with the coupling was 0.4 to 1.0 eV narrower than the measured one.", "Coordinates of k are in the reciprocal axes of the conventional cell."], "values": {"band_gap_eV": 3.0, "gap_type": "indirect", "valence_top_at": "zone-boundary point k = (0, 0.5, 1)", "conduction_bottom_at": "zone-boundary point k = (0.5, 0, 0.5)", "least_direct_gap_eV": 3.37, "least_direct_gap_at": "zone-boundary point k = (0.5, 0, 0.5)", "band_gap_with_spin_orbit_eV": 2.99, "least_direct_gap_with_spin_orbit_eV": 3.36}, "structure": {"cell": {"a": 7.676, "c": 16.687}, "sites": [["Tl", "6c", 0, 0, 0.2465], ["In", "3a", 0, 0, 0], ["Ga", "3b", 0, 0, 0.5], ["Cl", "18f", 0.0384, 0.4356, 0.7536]], "relaxed_in": "r²SCAN+rVV10", "starting_structure": "a calculated one from the Alexandria database"}, "ground_state": {"method": "r²SCAN+rVV10", "program": "dft", "energy_above_hull_meV_per_atom": 68, "band_gap_eV": 2.48, "band_gap_with_spin_orbit_eV": 2.47, "magnetic_order": "none"}, "notes_on_the_results": {"notes": ["The remaining notes are on the crystal's structure and ground state.", "The crystal's relaxation began in space group R3 with 10 atoms in the primitive cell, and ended within 0.03 Å of the higher symmetry of space group R-3."]}, "run_times": {"this_property": ["HSE06 single point with band energies, 2 runs (10 atoms): 12 s (16 k-points, bands at 1 k-point) and 32 s (50 k-points, bands at 2 k-points) on 16 vCPUs (Intel Xeon).", "HSE06+SOC single point with band energies (10 atoms, 16 k-points, bands at 1 k-point): 1.9 min on 16 vCPUs (Intel Xeon).", "Together these used 42 vCPU-minutes."]}}